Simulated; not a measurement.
{"formula": "MgZr5", "space_group": "Cmmm", "property": "orbital make-up of the electronic states", "method": {"name": "r²SCAN, with Löwdin's projections of the states", "program": "our DFT code", "known_error": "In our tests on 61 crystals, our DFT code and VASP agreed within 0.05 eV on a centre and 1 point on a share nine times in ten, but another choice of orbitals often changes a share by 10 to 60% of itself, and typically moves a centre by 0.1 eV, or by 0.3 for an early metal's d and 0.7 for a metal's p."}, "notes": ["Our DFT code projects the states on free atoms' orbitals, made orthogonal by Löwdin's method, and our own script averages over energy, so counts and shares are approximate.", "A shell's centre is the mean energy of the middle 80% of its filled states, over all its element's atoms, and its marks are the means around their 10% and 90% points. Its count includes its share of the bonds, so a formally empty shell has one too.", "Energies are from the Fermi level, and states are counted down to −17 eV. A shell may have gaps between its marks, so its centre is a mean and needn't be a level. Weight in a distant band can pull a mark far out, and the centre too.", "Densities of states are of both spins, and are converged to about 5%, except beside narrow peaks and in dips. Those at the Fermi level are averaged over about 0.1 eV, so beside a steep edge they take in its tail.", "The rest of the states lies in shells that aren't named, such as most elements' outer s, or in no orbital, as between the atoms. Most metals' empty p shells aren't projected on, so their neighbours' counts and shares take in part of that weight."], "caution": "The crystal's structure or ground state is in some doubt; see the notes after the results.", "structure": {"cell": {"a": 4.53, "b": 13.495, "c": 4.492}, "sites": [["Mg", "2a", 0, 0, 0], ["Zr", "2c", 0.5, 0, 0.5], ["Zr", "4i", 0, 0.3326, 0], ["Zr", "4j", 0, 0.1662, 0.5]], "relaxed_in": "r²SCAN", "starting_structure": "a calculated one from the Alexandria database"}, "values": {"filled_shells": {"Zr 4d": {"electrons_per_atom": 3.2, "centre_eV": -1.32, "lower_mark_eV": -2.7, "upper_mark_eV": -0.3}}, "states_at_the_fermi_level_per_eV_per_atom": 1.04, "mean_states_per_eV_per_atom_in_ranges_from_the_fermi_level": {"−1.5 to 0 eV": 1.17, "−0.3 to 0 eV": 1.03, "0 to 0.3 eV": 1.25, "0 to 1.5 eV": 1.12}, "shares_at_the_fermi_level_percent": {"Zr 4d": 85, "the rest": 15}, "states_at_the_fermi_level_per_eV_per_atom_of_its_element": {"Zr 4d": 1.06}}, "ground_state": {"method": "r²SCAN", "program": "our DFT code", "energy_above_hull_meV_per_atom": 60, "magnetic_order": "none"}, "notes_on_the_results": {"notes": ["Within 1.5 eV of the Fermi level the density of states, per eV and atom and averaged over about 0.1 eV, is highest (1.47) at −0.55 eV. Within 1.5 eV of the Fermi level it is lowest (0.74) at +1.35 eV.", "The remaining notes are on the crystal's structure and ground state.", "Another structure of this formula, one from Alexandria in space group P4/mmm, lies 10 meV per atom below the crystal."]}, "run_times": {"this_property": ["Our DFT code, r²SCAN single point with density of states (6 atoms, 8×8×8 k-mesh, 15×15×15 k-mesh for the density of states): 19 s on 16 vCPUs (AMD EPYC)."]}}